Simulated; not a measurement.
{"formula": "NiB2O4", "space_group": "C2/c", "property": "orbital make-up of the electronic states", "method": {"name": "r²SCAN+U (U = 2.4 eV on Ni), with Löwdin's projections of the states", "program": "our DFT code", "known_error": "In our tests on eleven compounds of Cr to Ni, VASP's U, which acts on other orbitals than our DFT code's, gave the d states 1 to 9 points more of the valence edge, in one made the lowest empty state another band's, and moved the d states' centre up by up to 0.4 eV and the anion's p down by up to 0.6 in the five where those were compared, while another choice of orbitals often changes a share by 10 to 60% of itself."}, "notes": ["Our DFT code projects the states on free atoms' orbitals, made orthogonal by Löwdin's method, and our own script averages over energy, so counts and shares are approximate.", "A shell's centre is the mean energy of the middle 80% of its filled states, over all its element's atoms, and its marks are the means around their 10% and 90% points. Its count includes its share of the bonds, so a formally empty shell has one too.", "What a shell has below the lowest energy that is counted, as in the 2s bands of N, O and F, is left out, so its count can be short.", "Energies are from the valence-band top, and states are counted down to −12 eV. A shell may have gaps between its marks, so its centre is a mean and needn't be a level. Weight in a distant band can pull a mark far out, and the centre too.", "The U lowers the filled states of the shell that it acts on and raises the empty ones, so these figures depend on its size.", "The shares of the highest filled and the lowest empty state are means over any states that are degenerate with them. Those within 0.3 eV can differ, since a flatter band nearby can outweigh that state.", "The rest of the states lies in shells that aren't named, such as most elements' outer s, or in no orbital, as between the atoms. Most metals' empty p shells aren't projected on, so their neighbours' counts and shares take in part of that weight.", "The remaining notes are on the crystal's structure and ground state.", "The measured crystal that matches it was made under high pressure, and may be only metastable at normal pressure.", "In our tests on oxides of divalent Mn or Ni, the gap in r²SCAN with a U was mostly too narrow, by up to 1.8 eV.", "r²SCAN+U can choose the wrong magnetic order, or give one to a crystal that really has none."], "structure": {"cell": {"a": 9.259, "b": 5.526, "c": 4.424, "beta": 108.32}, "sites": [["Ni", "4e", 0, 0.1528, 0.25], ["B", "8f", 0.1851, 0.3923, 0.872], ["O", "8f", 0.1372, 0.4096, 0.5299], ["O", "8f", 0.1443, 0.1498, 0.9806]], "relaxed_in": "r²SCAN+U (U = 2.4 eV on Ni)", "starting_structure": "a measured one from the Crystallography Open Database"}, "values": {"filled_shells": {"Ni 3d": {"electrons_per_atom": 8.2, "centre_eV": -2.49, "lower_mark_eV": -5.1, "upper_mark_eV": -0.8}, "B 2p": {"electrons_per_atom": 1.0, "centre_eV": -5.78, "lower_mark_eV": -7.9, "upper_mark_eV": -2.7}, "O 2p": {"electrons_per_atom": 5.0, "centre_eV": -3.77, "lower_mark_eV": -7.7, "upper_mark_eV": -0.6}}, "shares_within_0.3_eV_of_the_valence_band_top_percent": {"O 2p": 80, "Ni 3d": 18, "the rest": 2}, "shares_within_0.3_eV_of_the_conduction_band_bottom_percent": {"Ni 3d": 86, "O 2p": 9, "B 2p": 1, "the rest": 3}, "shares_of_the_highest_filled_state_percent": {"O 2p": 83, "Ni 3d": 15, "the rest": 1}, "shares_of_the_lowest_empty_state_percent": {"Ni 3d": 88, "O 2p": 7, "B 2p": 2, "the rest": 4}}, "ground_state": {"method": "r²SCAN+U", "program": "our DFT code", "energy_above_hull_meV_per_atom": 0, "magnetic_order": "antiferromagnetic"}, "run_times": {"this_property": ["Our DFT code, r²SCAN+U single point with density of states (28 atoms, 90 k-points, 910-point k-mesh for the density of states, spin-polarised): 1.8 min on 16 vCPUs (Intel Xeon)."]}}